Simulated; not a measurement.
{"formula": "KCdB3O6", "space_group": "C2/c", "property": "effective masses", "method": {"name": "r²SCAN without spin–orbit coupling or phonons, as the bare bands' conductivity masses, averaged over each edge's carriers at 300 K", "program": "The DFT code and BoltzTraP2 26.3.1", "known_error": "We have no test on bands as narrow as its holes', whose masses depend strongly on the functional, and whose real carriers often hop as small polarons, while in our tests the electrons' masses of 12 semiconductors were 8% off HSE06's."}, "notes": ["A carrier's mass is the harmonic mean over directions.", "The distance to the next band is the least at one k-point, among the states within 0.1 eV of the edge.", "Coordinates of k are in the reciprocal axes of the conventional cell.", "The remaining notes are on the crystal's structure and ground state.", "The gap in r²SCAN is typically 20 to 30% too narrow, by our tests."], "structure": {"cell": {"a": 7.203, "b": 13.276, "c": 12.466, "beta": 106.78}, "sites": [["K", "8f", 0.0767, 0.2427, 0.1314], ["Cd", "8f", 0.0523, 0.426, 0.6226], ["B", "8f", 0.1233, 0.1928, 0.6262], ["B", "8f", 0.1562, 0.0789, 0.9118], ["B", "8f", 0.1717, 0.0113, 0.6561], ["O", "8f", 0.0294, 0.0018, 0.3799], ["O", "8f", 0.0774, 0.1752, 0.9119], ["O", "8f", 0.1521, 0.4333, 0.0615], ["O", "8f", 0.1999, 0.2833, 0.6277], ["O", "8f", 0.2105, 0.432, 0.8166], ["O", "8f", 0.2431, 0.1094, 0.6631]], "relaxed_in": "r²SCAN", "starting_structure": "a measured one from the Crystallography Open Database"}, "values": {"electron_mass_mₑ": 0.6, "electron_masses_by_direction_mₑ": {"at 6° from c": 0.49, "at 6° from the normal to the bc plane": 0.67, "along b": 0.7}, "electron_density_of_states_mass_mₑ": 0.6, "effective_density_of_conduction_states_at_300_K_per_cm3": 1.2e+19, "conduction_bottom_at": "Γ", "distance_to_the_next_conduction_band_eV": 1.16, "hole_mass_mₑ": 3.2, "hole_masses_by_direction_mₑ": {"at 28° from [101]": 1.4, "along b": 7.2, "at 3° from [10−1]": 10}, "hole_density_of_states_mass_mₑ": 5.8, "effective_density_of_valence_states_at_300_K_per_cm3": 3.5e+20, "valence_top_at": "near k = (0.31, 0, 0.28)", "distance_to_the_next_valence_band_eV": 0.01}, "ground_state": {"method": "r²SCAN", "program": "dft", "energy_above_hull_meV_per_atom": 15, "magnetic_order": "none"}, "run_times": {"this_property": ["r²SCAN single point with band energies, 7 runs (44 atoms, 24 k-points): from 11 s (bands at 1 k-point) to 2.1 min (bands at 320 k-points) on 16 vCPUs (AMD EPYC), summing to 7.5 min.", "BoltzTraP2, band interpolation and Boltzmann transport (44 atoms, 8 bands, 751 irreducible k-points): 16 s on 4 vCPUs (AMD EPYC).", "Together these used 2.0 vCPU-hours."]}}